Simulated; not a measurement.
{"formula": "Ti4CO", "space_group": "I4_1md", "property": "relaxed structure and formation energy", "method": {"name": "r²SCAN", "program": "dft", "known_error": "On alloys and other crystals with few anions or none in our tests, it missed measured formation enthalpies by 0.05 eV per atom and volumes by 1.5% on average. Its competing phases and elements may have used any of our builds. Put on one zero, their energies agreed within 0.13 meV per atom in nine of ten, but about one magnetic run in fifty ended in another state."}, "notes": ["A learned potential took the relaxation's first steps, and DFT finished it. No distortion of lower symmetry was looked for, except any that an order of spins or orbitals brings, so the crystal may be unstable against one.", "The hull is built from a list of measured and predicted phases of these elements, in the same method. Most of those were relaxed by a learned potential and then loosely by DFT, which in a few left the potential's cell as it was.", "In our tests the cohesive energies of 22 transition metals missed by 0.4 eV per atom on average, and a compound carries its elements' errors in proportion.", "The states at the Fermi level are averaged over about 0.1 eV.", "A label such as Ti1 counts that element's sites, in the structure's order.", "The formation energy is relative to ω-Ti (lower in r²SCAN than its usual form), graphite and O₂ molecules.", "Our list of phases has no other structure of this formula, so none was compared."], "structure": {"cell": {"a": 7.035, "c": 6.112}, "sites": [["Ti", "8b", 0, 0.203, 0], ["Ti", "8b", 0, 0.2043, 0.4949], ["C", "4a", 0, 0, 0.7427], ["O", "4a", 0, 0, 0.2525]], "relaxed_in": "r²SCAN", "before_relaxation": {"source": "a calculated one from the Open Quantum Materials Database", "space_group": "I4_1md", "cell": {"a": 7.048, "c": 6.118}, "sites": [["Ti", "8b", 0, 0.2029, 0], ["Ti", "8b", 0, 0.2039, 0.4962], ["C", "4a", 0, 0, 0.7441], ["O", "4a", 0, 0, 0.2526]]}}, "values": {"formation_energy_eV_per_atom": -1.383, "energy_above_hull_meV_per_atom": 5, "cohesive_energy_eV_per_atom": 6.25, "band_gap_eV": 0.0, "states_at_fermi_level_per_eV_per_atom": 0.35, "unenhanced_sommerfeld_coefficient_mJ_per_K2_per_mol_of_atoms": 0.82, "density_g_per_cm3": 4.82, "volume_Å3_per_atom": 12.6, "magnetic_order": "none", "dimensions_of_bonding": 3, "is_polar": true, "nearest_neighbours_Å": {"Ti–O": 2.06, "Ti–C": 2.09}, "neighbours": {"Ti1": "2 C at 2.09 and 2.12 Å, 1 O at 2.10 Å and 11 Ti at 2.86 to 3.09 Å", "Ti2": "2 O at 2.06 and 2.08 Å, 1 C at 2.09 Å and 11 Ti at 2.87 to 3.09 Å", "C": "6 Ti (4 at 2.09 and 2 at 2.12 Å) [CTi₆ octahedron, angles 84 to 94°]", "O": "6 Ti (2 at 2.06, 2 at 2.08 and 2 at 2.10 Å) [OTi₆ octahedron, angles 86 to 93°]"}, "lowest_mixture_of_other_formulas": [{"formula": "Ti3O", "space_group": "Cmmm", "share_of_atoms": 0.518, "formation_energy_eV_per_atom": -1.531, "structure_is_from": "our own calculations"}, {"formula": "Ti3C2", "space_group": "Fddd", "share_of_atoms": 0.278, "formation_energy_eV_per_atom": -0.903, "structure_is_from": "Alexandria"}, {"formula": "Ti6C3O2", "space_group": "C2/m", "share_of_atoms": 0.204, "formation_energy_eV_per_atom": -1.682, "structure_is_from": "Alexandria"}], "energy_above_that_mixture_meV_per_atom": 5}, "notes_on_the_results": {"notes": ["Through its 2 C and 1 O, Ti1 shares an edge with 1 Ti, and corners with 13 Ti (Ti–O/C–Ti 89 to 179°). Through its 1 C and 2 O, Ti2 shares an edge with 1 Ti, and corners with 13 Ti (Ti–O/C–Ti 89 to 179°).", "The Ti₃O in the mixture lies 6 meV per atom below a measured form, which is in space group P-31c (COD 1529954).", "The relaxed crystal is itself among the listed phases, one from OQMD.", "No lower state came from starting with parallel spins."]}, "run_times": {"relaxation_and_ground_state": ["The learned potential PET-MAD, first guess at the structure, which DFT may not use (12 atoms): 12 s on 4 vCPUs (AMD EPYC).", "r²SCAN single point, 5 runs (12 atoms): from 9 s (6×6×6 k-mesh, light settings) to 24 s (576 k-points) on 4 vCPUs (AMD EPYC), summing to 84 s.", "r²SCAN relaxation (12 atoms, 256 k-points, 5 steps): 12 s on 16 vCPUs (AMD EPYC).", "r²SCAN single point with band energies (12 atoms, 7×7×7 k-mesh, bands at 146 k-points): 11 s on 16 vCPUs (AMD EPYC).", "Together these used 13 vCPU-minutes."]}}